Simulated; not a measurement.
{"formula": "In4As3P", "space_group": "Pmm2", "property": "point defect", "of": {"defect": "interstitial P"}, "method": {"name": "r²SCAN+rVV10 supercell at one k-point, searched from several starting structures in PBEsol, corrected for its size, and set against HSE06's band edges", "program": "VASP 6.6.1, with our DFT code for the band edges and the permittivity, and pydefect 0.10.1 for the correction", "known_error": "This sort of defect wasn't checked systematically, but donors' levels deeper than 0.1 eV were 0.4 eV from measured ones on average, and anion vacancies' 0.6 eV; formation energies were 0.5 eV off for Schottky and Frenkel pairs, nearly all in halides, and a like calculation of neutral oxygen vacancies was 0.8 eV off."}, "notes": ["Each charge's spin was chosen in PBEsol, at a k-point that splits degenerate levels, so a higher one may be the true one. Only its likeliest places were calculated, so a lower one may have been missed. Only the nearest neighbours are listed, so longer bonds may be left out."], "caution": "Some of these results are doubtful; see the notes after them.", "structure": {"cell": {"a": 4.264, "b": 8.531, "c": 6.032}, "sites": [["In", "1a", 0, 0, 0], ["In", "1b", 0, 0.5, 0.0151], ["In", "2h", 0.5, 0.2559, 0.4998], ["As", "1c", 0.5, 0, 0.2544], ["As", "2g", 0, 0.2536, 0.7538], ["P", "1d", 0.5, 0.5, 0.2532]], "relaxed_in": "r²SCAN+rVV10", "starting_structure": "a calculated one from the Materials Project"}, "values": {"host_band_gap_eV": 0.64, "stable_charges": [1, 0], "transition_levels": [{"charges": "+1/0", "above_valence_band_eV": 0.61, "below_conduction_band_eV": 0.02}], "formation_energy_with_fermi_level_at_valence_band_top_eV": {"+3": 2.59, "+2": 2.56, "+1": 2.26, "0": 2.88, "-1": 3.7}, "formation_energy_with_fermi_level_in_mid_gap_eV": 2.58, "growth_for_these_energies": {"favours_the_defect": "most", "chemical_potentials_from_elements_at_0_K_eV": {"P": 0.0}, "in_equilibrium_with": ["elemental P"]}, "opposite_growth": {"chemical_potentials_from_elements_at_0_K_eV": {"P": -0.7}, "in_equilibrium_with": ["elemental In", "solid InAs from the Materials Project"], "adds_to_formation_energy_eV": 0.71}, "unpaired_electrons": {"+1": 0, "0": 1}}, "ground_state": {"method": "r²SCAN+rVV10", "program": "our DFT code", "energy_above_hull_meV_per_atom": 2, "magnetic_order": "none"}, "notes_on_the_results": {"notes": ["Charges from +3 to −3 were calculated, in a supercell of 48 atoms whose images lie 10.4 Å apart. There, at one mean-value k-point, away from Γ, VASP relaxed 24 defect structures with PBEsol, and then, with r²SCAN+rVV10, the best at each charge that the defect held. A relaxation stops, often at its first step in the second functional, once it is predicted to gain under 4 meV more in the first or 8 meV in the second, and that gain is counted. One that runs out of steps may have up to 50 meV left. The size correction (after Kumagai and Oba) uses a static permittivity of 13.7 to 14.4 by axis, from our DFT code's perturbation theory with r²SCAN. That functional gives this crystal a direct gap of only 0.36 eV, so the permittivity is a rough one, from a coarse k-mesh that avoids the points of high symmetry.", "Aligned by the mean electrostatic potential, HSE06's valence-band top lies 0.16 eV below r²SCAN+rVV10's, and its conduction-band bottom 0.15 eV above r²SCAN+rVV10's, whose gap is 0.33 eV with the supercell's settings. Unless it is said below, a deep level stays put while those edges move, so its depth changes by that edge's shift.", "No negative state was found to be stable in the gap (though the crossing (0/−1) lies only 0.19 eV inside the conduction band).", "At a charge of 0, with one unpaired electron and 64% of the atoms' spin on two P, it has 1 P at 2.12 Å and 1 In at 2.49 Å, and one P atom has moved 1.1 Å away from it. At a charge of +1, it has 2 As at 2.36 Å and 1 In at 2.46 Å, and one In atom has moved 1.0 Å away from it.", "At a charge of +3 it or the atoms near it can rearrange, but the best such structure that was found misses being stable by 0.33 eV where it comes nearest: it has 1 P at 2.30 Å and 3 As at 2.54 to 2.63 Å.", "These energies put the crystal 2 meV per atom above its competing phases of other formulas, which is within the functional's error, so it is taken as level with them, which narrows the chemical potentials' range or fixes them.", "With the Fermi level at the valence-band top, the formation energy is 6.83 eV at a charge of −2 and 8.53 eV at −3. By these runs those charges are never stable, and in a larger cell the defect may not keep them.", "The remaining notes are on the crystal's structure and ground state.", "In r²SCAN+rVV10, a gap as narrow as this crystal's is often half the real one, or less."]}, "run_times": {"this_property": ["Our DFT code, r²SCAN single point, 2 runs (8 atoms): 10 s (54 k-points) and 20 s (180 k-points) on 4 vCPUs (AMD EPYC).", "Our DFT code, r²SCAN single point with band energies (8 atoms, 108 k-points, bands at 135 k-points): 10 s on 16 vCPUs (AMD EPYC).", "Our DFT code, r²SCAN single point with band energies, 3 runs (8 atoms, 108 k-points): from 10 s (bands at 4 k-points) to 14 s (bands at 17 k-points) on 4 vCPUs (AMD EPYC), summing to 35 s.", "Our DFT code, HSE06 single point with band energies (8 atoms, 108 k-points, bands at 3 k-points): 2.3 min on 16 vCPUs (AMD EPYC).", "Our DFT code, r²SCAN DFPT permittivity and Born charges with their ground state (8 atoms, 54 k-points): 87 s on 16 vCPUs (AMD EPYC).", "Our DFT code, r²SCAN DFPT Γ-point phonons with their ground state (8 atoms, 54 k-points): 7.7 min on 16 vCPUs (AMD EPYC).", "pydefect, finite-size charge corrections, 36 runs: 2 to 4 s each on 4 vCPUs (AMD EPYC), summing to 95 s.", "Its runs, timed or not, include those on the perfect crystal, and any on an element, but not those behind its hull of competing phases."]}}